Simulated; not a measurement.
{"formula": "Cd2Ti3O8", "space_group": "C2/m", "property": "electric field gradients and quadrupole couplings", "method": {"name": "r²SCAN", "program": "dft", "known_error": "In our tests on 74 crystals, 83 quadrupole couplings of various elements lay typically 10% from the measured ones, and within 25% four times in five, though small ones can be far off."}, "notes": ["The gradients are for atoms at rest. Vzz is the tensor's principal value of largest size. A coupling is the size of eQVzz/h, for the isotope's tabulated quadrupole moment Q (Stone, IAEA, INDC(NDS)-0833, 2021). A site's number counts its element's sites in the structure's order.", "The remaining notes are on the crystal's structure and ground state.", "The gap in r²SCAN is typically 20 to 30% too narrow, by our tests."], "caution": "Some of these results are doubtful; see the notes after them.", "values": {"sites": {"Cd": {"Vzz_1e21_V_per_m2": -3.79, "asymmetry": 0.34}, "Ti1": {"Vzz_1e21_V_per_m2": -2.83, "asymmetry": 0.34, "Vzz_axis": "at 49° to its shortest bond (to O)", "isotope": "49Ti", "quadrupole_coupling_size_MHz": 16.9, "highest_NQR_line_MHz": 3.58}, "Ti2": {"Vzz_1e21_V_per_m2": 3.67, "asymmetry": 0.62, "Vzz_axis": "at 48° to its shortest bond (to O)", "isotope": "49Ti", "quadrupole_coupling_size_MHz": 21.9, "highest_NQR_line_MHz": 4.5}, "O1": {"Vzz_1e21_V_per_m2": -1.7, "asymmetry": 0.12, "isotope": "17O", "quadrupole_coupling_size_MHz": 1.05, "highest_NQR_line_MHz": 0.315}, "O2": {"Vzz_1e21_V_per_m2": 2.54, "asymmetry": 0.94, "isotope": "17O", "quadrupole_coupling_size_MHz": 1.57, "highest_NQR_line_MHz": 0.42}, "O3": {"Vzz_1e21_V_per_m2": 2.2, "asymmetry": 0.7, "isotope": "17O", "quadrupole_coupling_size_MHz": 1.36, "highest_NQR_line_MHz": 0.379}}}, "structure": {"cell": {"a": 10.965, "b": 6.047, "c": 5.06, "beta": 111.31}, "sites": [["Cd", "4i", 0.279, 0, 0.8384], ["Ti", "2a", 0, 0, 0], ["Ti", "4h", 0, 0.2664, 0.5], ["O", "4i", 0.1001, 0, 0.4085], ["O", "4i", 0.3963, 0, 0.5521], ["O", "8j", 0.1055, 0.2218, 0.8973]], "relaxed_in": "r²SCAN", "starting_structure": "a calculated one from the Alexandria database"}, "ground_state": {"method": "r²SCAN", "program": "dft", "energy_above_hull_meV_per_atom": 12, "magnetic_order": "none"}, "notes_on_the_results": {"notes": ["Where the asymmetry is near 1, Vzz's sign and axis say little."]}, "run_times": {"this_property": ["r²SCAN single point with electric field gradients (13 atoms, 252 k-points): 22 s on 4 vCPUs (Intel Xeon)."]}}